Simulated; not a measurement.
{"formula": "ScPSe3S", "space_group": "P-1", "property": "refractive index and optical absorption", "method": {"name": "r²SCAN+rVV10 by independent particles, moved to HSE06's gap, without excitons, local fields, phonons or spin–orbit coupling", "program": "dft", "known_error": "In our tests on 54 crystals with direct gaps over 1.2 eV, it missed the refractive index measured below the gap by 3% on average, while Abbe numbers were about a quarter too high, and absorption near the edge was often only half the measured."}, "notes": ["Local fields would lower the index and the absorption most for light polarised perpendicular to its layers. In our tests on four layered semiconductors, that index less the one within the layers was 0.2 to 0.6 too high, so a large birefringence may be half the real one, and a small one many times too small or of the wrong sign.", "The onsets share the error of HSE06's gap. In our tests on 150 semiconductors to which it gave 1 to 4 eV, HSE06 missed the measured gap by 0.3 eV on average, and was up to about 1 eV too narrow in ionic ones.", "The remaining notes are on the crystal's structure and ground state.", "The gap in r²SCAN+rVV10 is typically 20 to 30% too narrow, by our tests."], "caution": "Some of these results are doubtful; see the notes after them.", "values": {"refractive_index_at_long_wavelengths": 2.61, "electronic_permittivity": 6.8, "refractive_index_at_589_nm": 2.87, "refractive_index_at_589_nm_by_polarisation": {"at 19° from c": 2.62, "at 13° from b": 2.91, "nearly perpendicular to the bc plane": 3.07}, "birefringence_at_long_wavelengths": 0.295, "birefringence_at_589_nm": 0.446, "abbe_number": null, "onset_of_direct_absorption_at_1_per_μm_eV": 2.25, "onset_above_band_gap_eV": 0.18, "onset_of_direct_absorption_at_10_per_μm_eV": 3.09, "direct_absorption_at_589_nm_per_μm": 0.036, "efficiency_of_an_ideal_solar_cell_0.5_μm_thick_by_direct_absorption_percent": 15.9}, "structure": {"cell": {"a": 6.424, "b": 6.786, "c": 6.842, "alpha": 82.55, "beta": 88.5, "gamma": 81.86}, "sites": [["Sc", "2i", 0.2057, 0.193, 0.0664], ["P", "2i", 0.3141, 0.7735, 0.8087], ["Se", "2i", 0.0792, 0.0462, 0.7369], ["Se", "2i", 0.1104, 0.5446, 0.7695], ["Se", "2i", 0.4046, 0.7761, 0.1189], ["S", "2i", 0.4224, 0.2469, 0.3578]], "relaxed_in": "r²SCAN+rVV10", "starting_structure": "a calculated one from the Open Quantum Materials Database"}, "ground_state": {"method": "r²SCAN+rVV10", "program": "dft", "energy_above_hull_meV_per_atom": 8, "magnetic_order": "none"}, "notes_on_the_results": {"notes": ["Every transition is moved up by 0.58 eV, which makes the least direct gap 2.09 eV, as in HSE06. The band gap in HSE06 is 2.06 eV, and without phonons nothing is absorbed between the two.", "The transition across r²SCAN+rVV10's least direct gap, at Γ, is forbidden or nearly so: its Kane energy 2|p|²/m is under 0.01 eV. The first transition at that point whose mean Kane energy is 1 eV or more lies 1.85 eV higher.", "Some polarisation reaches 1 per μm at 2.19 eV, and at 2.54 eV all of them do, a spread of 0.35 eV. The first polarisation lies at 41° from a and the last at 20° from c, 84° apart.", "Up to 9 eV, the mean ε₂, smoothed by 0.1 eV, has a peak of 9.0 at 4.6 eV.", "Light of 589 nm lies above the direct gap, so the index there is the real part of a complex one, which we haven't tested and which can change fast with the wavelength. The mean index rises by 0.2474 from 656 to 486 nm, for an Abbe number of 7.6, which doesn't count, since the crystal absorbs at or near those wavelengths.", "Sunlight (AM1.5G) offers 13.2 mA/cm² above the band gap of 2.06 eV, of which a film 500 nm thick on a mirror, with no reflection at its front, absorbs 9.9. With only the radiative loss of a perfect absorber with that gap, a film's efficiency would be 15.9%.", "The remaining notes are on the crystal's structure and ground state.", "Another structure of this formula, one from OQMD in space group P-1 too but with its atoms arranged differently, lies 6 meV per atom below the crystal."]}, "run_times": {"this_property": ["HSE06 single point with band energies (12 atoms, 60 k-points, bands at 7 k-points): 34 s on 32 vCPUs (AMD EPYC).", "r²SCAN+rVV10 single point with independent-particle optics, 2 runs (12 atoms, 60 k-points): 18 s (1 k-point for the optics, 32 empty bands) and 3.3 min (64 empty bands, k·p interpolation between the k-points) on 16 vCPUs (AMD EPYC).", "Together these used 76 vCPU-minutes."]}}